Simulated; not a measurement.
{"formula": "CaCO3", "space_group": "Pnma", "property": "permittivity and refractive index", "units": {}, "notes": ["The starting structure is a measured one from the Crystallography Open Database, with 20 atoms in the primitive cell.", "A method without structure_from relaxed the crystal itself. Its time sums all of its runs on this crystal, with any search of magnetic orders. A method with structure_from starts from that ground state, whose runs its time leaves out, and so does one with relaxed_again_from, which then relaxes the crystal by its own method. Runs on elements and free atoms, which many crystals share, are mostly left out too. Machines differ, so like runs' times can differ severalfold. K-points are counted before symmetry."], "notes_on_several_methods": [{"methods": ["B3LYP", "HSE06 in our DFT code, on the structure from HSE06", "HSE06+D3", "HSEsol", "PBE0", "r²SCAN0", "r²SCANh"], "note": "The force constants come from a coarser k-mesh than usual, and are corrected by the change that r²SCAN shows between the two."}], "calculated": {"the local density approximation": [{"method": "LDA", "program": "our DFT code", "structure_from": "LDA", "calculation": "the dielectric response", "qualified_as": {"refractive index": "of the electrons alone, at long wavelengths", "birefringence": "of the electrons alone, at long wavelengths; in size"}, "values": {"static permittivity": 9.13, "electronic permittivity": 3.03, "refractive index": 1.74, "birefringence": 0.179}, "details": {"static permittivity": "a mean over directions, with 6.86 along a, 12.1 along b and 8.48 along c of the calculated Pnma cell", "electronic permittivity": "a mean over directions, with 2.62 along a, 3.23 along b and 3.23 along c of the calculated Pnma cell", "refractive index": "a mean over directions, with 1.62 along a, 1.8 along b and 1.8 along c of the calculated Pnma cell"}, "vCPU_hours": 0.24, "longest_run": "Our DFT code, LDA DFPT Γ-point phonons, permittivity and Born charges with their ground state (20 atoms, 54 k-points): 54 s on 16 vCPUs (AMD EPYC)"}], "GGAs": [{"method": "BLYP", "program": "our DFT code", "structure_from": "BLYP", "calculation": "the dielectric response", "qualified_as": {"refractive index": "of the electrons alone, at long wavelengths", "birefringence": "of the electrons alone, at long wavelengths; in size"}, "caution": "Some of these results are doubtful; see the notes after them.", "values": {"electronic permittivity": 2.8, "refractive index": 1.67, "birefringence": 0.171}, "details": {"electronic permittivity": "a mean over directions, with 2.43 along a, 2.98 along b and 2.99 along c of the calculated Pnma cell", "refractive index": "a mean over directions, with 1.56 along a, 1.73 along b and 1.73 along c of the calculated Pnma cell"}, "vCPU_hours": 0.2, "longest_run": "Our DFT code, BLYP DFPT Γ-point phonons, permittivity and Born charges with their ground state (20 atoms, 36 k-points): 46 s on 16 vCPUs (AMD EPYC)", "notes_on_the_results": {"notes": ["The static permittivity is too unsure to count as a result.", "A vibration at Γ is imaginary, at 37i cm⁻¹, so in BLYP the crystal would distort, unless zero-point motion or heat holds it.", "Other imaginary ones lie at 36i cm⁻¹."]}}, {"method": "PBE", "program": "our DFT code", "structure_from": "PBE", "calculation": "the dielectric response", "qualified_as": {"refractive index": "of the electrons alone, at long wavelengths", "birefringence": "of the electrons alone, at long wavelengths; in size"}, "values": {"static permittivity": 12.8, "electronic permittivity": 2.86, "refractive index": 1.69, "birefringence": 0.174}, "details": {"static permittivity": "a mean over directions, with 8.29 along a, 20.4 along b and 9.88 along c of the calculated Pnma cell", "electronic permittivity": "a mean over directions, with 2.47 along a, 3.05 along b and 3.05 along c of the calculated Pnma cell", "refractive index": "a mean over directions, with 1.57 along a, 1.75 along b and 1.75 along c of the calculated Pnma cell"}, "vCPU_hours": 0.38, "longest_run": "Our DFT code, PBE DFPT Γ-point phonons, permittivity and Born charges with their ground state (20 atoms, 54 k-points): 85 s on 16 vCPUs (AMD EPYC)"}, {"method": "PBEsol", "program": "our DFT code", "structure_from": "PBEsol", "calculation": "the dielectric response", "qualified_as": {"refractive index": "of the electrons alone, at long wavelengths", "birefringence": "of the electrons alone, at long wavelengths; in size"}, "values": {"static permittivity": 10.4, "electronic permittivity": 2.95, "refractive index": 1.72, "birefringence": 0.176}, "details": {"static permittivity": "a mean over directions, with 7.54 along a, 14.5 along b and 9.21 along c of the calculated Pnma cell", "electronic permittivity": "a mean over directions, with 2.56 along a, 3.15 along b and 3.15 along c of the calculated Pnma cell", "refractive index": "a mean over directions, with 1.6 along a, 1.77 along b and 1.78 along c of the calculated Pnma cell"}, "vCPU_hours": 0.44, "longest_run": "Our DFT code, PBEsol DFPT Γ-point phonons, permittivity and Born charges with their ground state (20 atoms, 54 k-points): 99 s on 16 vCPUs (Intel Xeon)"}, {"method": "PBEsol", "program": "our DFT code", "structure_from": "r²SCAN", "calculation": "the electrons' response", "qualified_as": {"electronic permittivity": "on the structure from r²SCAN", "refractive index": "on the structure from r²SCAN, of the electrons alone, at long wavelengths", "birefringence": "on the structure from r²SCAN, of the electrons alone, at long wavelengths; in size"}, "values": {"electronic permittivity": 2.93, "refractive index": 1.71, "birefringence": 0.175}, "details": {"electronic permittivity": "a mean over directions, with 2.54 along a, 3.13 along b and 3.13 along c of the calculated Pnma cell", "refractive index": "a mean over directions, with 1.59 along a, 1.77 along b and 1.77 along c of the calculated Pnma cell"}, "vCPU_hours": 0.13, "longest_run": "Our DFT code, PBEsol DFPT permittivity and Born charges with their ground state (20 atoms, 54 k-points): 28 s on 16 vCPUs (AMD EPYC)"}, {"method": "revPBE", "program": "our DFT code", "structure_from": "revPBE", "calculation": "the dielectric response", "qualified_as": {"refractive index": "of the electrons alone, at long wavelengths", "birefringence": "of the electrons alone, at long wavelengths; in size"}, "caution": "Some of these results are doubtful; see the notes after them.", "values": {"electronic permittivity": 2.79, "refractive index": 1.67, "birefringence": 0.172}, "details": {"electronic permittivity": "a mean over directions, with 2.41 along a, 2.97 along b and 2.98 along c of the calculated Pnma cell", "refractive index": "a mean over directions, with 1.55 along a, 1.72 along b and 1.73 along c of the calculated Pnma cell"}, "vCPU_hours": 0.41, "longest_run": "Our DFT code, revPBE DFPT Γ-point phonons, permittivity and Born charges with their ground state (20 atoms, 36 k-points): 93 s on 16 vCPUs (Intel Xeon)", "notes_on_the_results": {"notes": ["The static permittivity is too unsure to count as a result. A polar vibration, at 26i cm⁻¹, is too near zero to tell whether the crystal would distort, since for such a vibration a real frequency under 32 cm⁻¹ can't be told from an imaginary one.", "Other imaginary ones lie at 24i cm⁻¹."]}}, {"method": "RPBE", "program": "our DFT code", "structure_from": "RPBE", "calculation": "the dielectric response", "qualified_as": {"refractive index": "of the electrons alone, at long wavelengths", "birefringence": "of the electrons alone, at long wavelengths; in size"}, "caution": "Some of these results are doubtful; see the notes after them.", "values": {"electronic permittivity": 2.77, "refractive index": 1.66, "birefringence": 0.172}, "details": {"electronic permittivity": "a mean over directions, with 2.4 along a, 2.95 along b and 2.96 along c of the calculated Pnma cell", "refractive index": "a mean over directions, with 1.55 along a, 1.72 along b and 1.72 along c of the calculated Pnma cell"}, "vCPU_hours": 0.41, "longest_run": "Our DFT code, RPBE DFPT Γ-point phonons, permittivity and Born charges with their ground state (20 atoms, 36 k-points): 93 s on 16 vCPUs (Intel Xeon)", "notes_on_the_results": {"notes": ["The static permittivity is too unsure to count as a result.", "A vibration at Γ is imaginary, at 39i cm⁻¹, so in RPBE the crystal would distort, unless zero-point motion or heat holds it.", "Other imaginary ones lie at 37i cm⁻¹."]}}], "GGAs with dispersion forces": [{"method": "PBE+D3", "program": "our DFT code", "structure_from": "PBE+D3", "calculation": "the dielectric response", "qualified_as": {"refractive index": "of the electrons alone, at long wavelengths", "birefringence": "of the electrons alone, at long wavelengths; in size"}, "values": {"static permittivity": 10.5, "electronic permittivity": 2.9, "refractive index": 1.7, "birefringence": 0.176}, "details": {"static permittivity": "a mean over directions, with 7.55 along a, 14.9 along b and 9.09 along c of the calculated Pnma cell", "electronic permittivity": "a mean over directions, with 2.5 along a, 3.09 along b and 3.09 along c of the calculated Pnma cell", "refractive index": "a mean over directions, with 1.58 along a, 1.76 along b and 1.76 along c of the calculated Pnma cell"}, "vCPU_hours": 0.26, "longest_run": "Our DFT code, PBE+D3 DFPT Γ-point phonons, permittivity and Born charges with their ground state (20 atoms, 54 k-points): 58 s on 16 vCPUs (AMD EPYC)"}, {"method": "revPBE+D3", "program": "our DFT code", "structure_from": "revPBE+D3", "calculation": "the dielectric response", "qualified_as": {"refractive index": "of the electrons alone, at long wavelengths", "birefringence": "of the electrons alone, at long wavelengths; in size"}, "values": {"static permittivity": 10.8, "electronic permittivity": 2.87, "refractive index": 1.69, "birefringence": 0.177}, "details": {"static permittivity": "a mean over directions, with 7.67 along a, 15.5 along b and 9.21 along c of the calculated Pnma cell", "electronic permittivity": "a mean over directions, with 2.48 along a, 3.06 along b and 3.06 along c of the calculated Pnma cell", "refractive index": "a mean over directions, with 1.57 along a, 1.75 along b and 1.75 along c of the calculated Pnma cell"}, "vCPU_hours": 0.46, "longest_run": "Our DFT code, revPBE+D3 DFPT Γ-point phonons, permittivity and Born charges with their ground state (20 atoms, 54 k-points): 1.7 min on 16 vCPUs (AMD EPYC)"}], "meta-GGAs": [{"method": "r²SCAN", "program": "our DFT code", "structure_from": "r²SCAN", "calculation": "the dielectric response", "qualified_as": {"refractive index": "of the electrons alone, at long wavelengths", "birefringence": "of the electrons alone, at long wavelengths; in size"}, "values": {"static permittivity": 9.09, "electronic permittivity": 2.76, "refractive index": 1.66, "birefringence": 0.159}, "details": {"static permittivity": "a mean over directions, with 6.9 along a, 12.1 along b and 8.28 along c of the calculated Pnma cell", "electronic permittivity": "a mean over directions, with 2.42 along a, 2.93 along b and 2.93 along c of the calculated Pnma cell", "refractive index": "a mean over directions, with 1.55 along a, 1.71 along b and 1.71 along c of the calculated Pnma cell"}, "vCPU_hours": 1.6, "longest_run": "Our DFT code, r²SCAN DFPT Γ-point phonons, permittivity and Born charges with their ground state (20 atoms, 54 k-points): 6.2 min on 16 vCPUs (AMD EPYC)"}, {"method": "r²SCAN", "program": "VASP 6.6.1", "structure_from": "r²SCAN", "calculation": "the dielectric response", "qualified_as": {"refractive index": "of the electrons alone, at long wavelengths", "birefringence": "of the electrons alone, at long wavelengths; in size"}, "notes": ["VASP calculated the response to a field from finite fields, and the vibrations at Γ from displacements in r²SCAN, for the crystal as our DFT code relaxed it."], "values": {"static permittivity": 9.18, "electronic permittivity": 2.76, "refractive index": 1.66, "birefringence": 0.159}, "details": {"static permittivity": "a mean over directions, with 6.89 along a, 12.3 along b and 8.36 along c of the calculated Pnma cell", "electronic permittivity": "a mean over directions, with 2.42 along a, 2.93 along b and 2.94 along c of the calculated Pnma cell", "refractive index": "a mean over directions, with 1.55 along a, 1.71 along b and 1.71 along c of the calculated Pnma cell"}}, {"method": "r²SCAN", "program": "our DFT code", "structure_from": "r²SCAN+rVV10", "calculation": "the dielectric response", "qualified_as": {"refractive index": "of the electrons alone, at long wavelengths", "birefringence": "of the electrons alone, at long wavelengths; in size"}, "values": {"electronic permittivity": 2.78, "refractive index": 1.67, "birefringence": 0.161}, "details": {"electronic permittivity": "a mean over directions, with 2.43 along a, 2.96 along b and 2.96 along c of the calculated Pnma cell", "refractive index": "a mean over directions, with 1.56 along a, 1.72 along b and 1.72 along c of the calculated Pnma cell"}, "vCPU_hours": 4.1, "longest_run": "Our DFT code, r²SCAN+rVV10 finite-difference Γ-point phonons with their ground state (20 atoms, 54 k-points): 14 min on 16 vCPUs (AMD EPYC)", "time_is_shared_with": ["r²SCAN+rVV10"]}, {"method": "r²SCAN", "program": "our DFT code", "structure_from": "r²SCAN+D4", "calculation": "the dielectric response", "qualified_as": {"refractive index": "of the electrons alone, at long wavelengths", "birefringence": "of the electrons alone, at long wavelengths; in size"}, "values": {"electronic permittivity": 2.77, "refractive index": 1.67, "birefringence": 0.159}, "details": {"electronic permittivity": "a mean over directions, with 2.43 along a, 2.94 along b and 2.95 along c of the calculated Pnma cell", "refractive index": "a mean over directions, with 1.56 along a, 1.72 along b and 1.72 along c of the calculated Pnma cell"}, "vCPU_hours": 0.71, "longest_run": "Our DFT code, r²SCAN+D4 finite-difference Γ-point phonons with their ground state (20 atoms, 54 k-points): 1.7 min on 16 vCPUs (AMD EPYC)", "time_is_shared_with": ["r²SCAN+D4"]}, {"method": "r²SCAN with independent particles and r²SCAN's gap", "program": "our DFT code", "structure_from": "r²SCAN", "calculation": "an absorption spectrum", "qualified_as": {"electronic permittivity": "a mean over directions"}, "values": {"electronic permittivity": 2.96}, "vCPU_hours": 0.42, "longest_run": "Our DFT code, r²SCAN single point with independent-particle optics (20 atoms, 72 k-points, 73 empty bands): 6.2 min on 4 vCPUs (Intel Xeon)", "time_is_shared_with": ["r²SCAN with independent particles and r²SCAN's gap, at 589 nm", "r²SCAN with independent particles and r²SCAN's gap, at long wavelengths"]}, {"method": "r²SCAN with independent particles and r²SCAN's gap, at 589 nm", "program": "our DFT code", "structure_from": "r²SCAN", "calculation": "an absorption spectrum", "qualified_as": {"refractive index": "a mean over directions", "birefringence": "in size"}, "values": {"refractive index": 1.74, "birefringence": 0.212}, "vCPU_hours": 0.42, "longest_run": "Our DFT code, r²SCAN single point with independent-particle optics (20 atoms, 72 k-points, 73 empty bands): 6.2 min on 4 vCPUs (Intel Xeon)", "time_is_shared_with": ["r²SCAN with independent particles and r²SCAN's gap", "r²SCAN with independent particles and r²SCAN's gap, at long wavelengths"]}, {"method": "r²SCAN with independent particles and r²SCAN's gap, at long wavelengths", "program": "our DFT code", "structure_from": "r²SCAN", "calculation": "an absorption spectrum", "qualified_as": {"refractive index": "a mean over directions", "birefringence": "in size"}, "values": {"refractive index": 1.72, "birefringence": 0.198}, "vCPU_hours": 0.42, "longest_run": "Our DFT code, r²SCAN single point with independent-particle optics (20 atoms, 72 k-points, 73 empty bands): 6.2 min on 4 vCPUs (Intel Xeon)", "time_is_shared_with": ["r²SCAN with independent particles and r²SCAN's gap", "r²SCAN with independent particles and r²SCAN's gap, at 589 nm"]}, {"method": "r²SCAN+D3", "program": "our DFT code", "structure_from": "r²SCAN+D3", "calculation": "the dielectric response", "qualified_as": {"refractive index": "of the electrons alone, at long wavelengths", "birefringence": "of the electrons alone, at long wavelengths; in size"}, "values": {"static permittivity": 8.72, "electronic permittivity": 2.78, "refractive index": 1.67, "birefringence": 0.16}, "details": {"static permittivity": "a mean over directions, with 6.67 along a, 11.5 along b and 8.03 along c of the calculated Pnma cell", "electronic permittivity": "a mean over directions, with 2.43 along a, 2.95 along b and 2.95 along c of the calculated Pnma cell", "refractive index": "a mean over directions, with 1.56 along a, 1.72 along b and 1.72 along c of the calculated Pnma cell"}, "vCPU_hours": 0.93, "longest_run": "Our DFT code, r²SCAN+D3 DFPT Γ-point phonons, permittivity and Born charges with their ground state (20 atoms, 54 k-points): 3.5 min on 16 vCPUs (Intel Xeon)"}, {"method": "r²SCAN+D4", "program": "our DFT code", "structure_from": "r²SCAN+D4", "calculation": "the dielectric response", "values": {"static permittivity": 8.87}, "details": {"static permittivity": "a mean over directions, with 6.74 along a, 11.8 along b and 8.11 along c of the calculated Pnma cell"}, "vCPU_hours": 0.71, "longest_run": "Our DFT code, r²SCAN+D4 finite-difference Γ-point phonons with their ground state (20 atoms, 54 k-points): 1.7 min on 16 vCPUs (AMD EPYC)", "time_is_shared_with": ["r²SCAN"]}, {"method": "r²SCAN+rVV10", "program": "our DFT code", "structure_from": "r²SCAN+rVV10", "calculation": "the dielectric response", "values": {"static permittivity": 8.56}, "details": {"static permittivity": "a mean over directions, with 6.58 along a, 11.2 along b and 7.94 along c of the calculated Pnma cell"}, "vCPU_hours": 4.1, "longest_run": "Our DFT code, r²SCAN+rVV10 finite-difference Γ-point phonons with their ground state (20 atoms, 54 k-points): 14 min on 16 vCPUs (AMD EPYC)", "time_is_shared_with": ["r²SCAN"]}], "hybrid functionals": [{"method": "B3LYP", "program": "our DFT code", "structure_from": "B3LYP", "calculation": "the dielectric response", "qualified_as": {"refractive index": "of the electrons alone, at long wavelengths", "birefringence": "of the electrons alone, at long wavelengths; in size"}, "caution": "Some of these results are doubtful; see the notes after them.", "values": {"electronic permittivity": 2.62, "refractive index": 1.62, "birefringence": 0.148}, "details": {"electronic permittivity": "a mean over directions, with 2.31 along a, 2.78 along b and 2.78 along c of the calculated Pnma cell", "refractive index": "a mean over directions, with 1.52 along a, 1.67 along b and 1.67 along c of the calculated Pnma cell"}, "vCPU_hours": 4.5, "longest_run": "Our DFT code, B3LYP DFPT Γ-point phonons with their ground state (20 atoms, 18 k-points): 11 min on 16 vCPUs (AMD EPYC)", "notes_on_the_results": {"notes": ["The static permittivity is too unsure to count as a result. It rests on a polar vibration so soft, at 35 cm⁻¹, that a small error in the forces would change it by more than a fifth."]}}, {"method": "HSE06", "program": "our DFT code", "structure_from": "HSE06", "calculation": "the dielectric response", "qualified_as": {"refractive index": "of the electrons alone, at long wavelengths", "birefringence": "of the electrons alone, at long wavelengths; in size"}, "values": {"static permittivity": 10.4, "electronic permittivity": 2.64, "refractive index": 1.62, "birefringence": 0.147}, "details": {"static permittivity": "a mean over directions, with 7.41 along a, 15 along b and 8.71 along c of the calculated Pnma cell", "electronic permittivity": "a mean over directions, with 2.33 along a, 2.79 along b and 2.8 along c of the calculated Pnma cell", "refractive index": "a mean over directions, with 1.53 along a, 1.67 along b and 1.67 along c of the calculated Pnma cell"}, "vCPU_hours": 8.0, "longest_run": "Our DFT code, HSE06 DFPT Γ-point phonons with their ground state (20 atoms, 24 k-points): 23 min on 16 vCPUs (AMD EPYC)"}, {"method": "HSE06", "program": "our DFT code", "structure_from": "r²SCAN", "calculation": "the electrons' response", "qualified_as": {"electronic permittivity": "on the structure from r²SCAN", "refractive index": "on the structure from r²SCAN, of the electrons alone, at long wavelengths", "birefringence": "on the structure from r²SCAN, of the electrons alone, at long wavelengths; in size"}, "values": {"electronic permittivity": 2.67, "refractive index": 1.63, "birefringence": 0.15}, "details": {"electronic permittivity": "a mean over directions, with 2.35 along a, 2.83 along b and 2.84 along c of the calculated Pnma cell", "refractive index": "a mean over directions, with 1.53 along a, 1.68 along b and 1.68 along c of the calculated Pnma cell"}, "vCPU_hours": 0.73, "longest_run": "Our DFT code, HSE06 DFPT permittivity and Born charges with their ground state (20 atoms, 18 k-points): 2.4 min on 16 vCPUs (AMD EPYC)"}, {"method": "HSE06+D3", "program": "our DFT code", "structure_from": "HSE06+D3", "calculation": "the dielectric response", "qualified_as": {"refractive index": "of the electrons alone, at long wavelengths", "birefringence": "of the electrons alone, at long wavelengths; in size"}, "values": {"static permittivity": 9.0, "electronic permittivity": 2.68, "refractive index": 1.64, "birefringence": 0.149}, "details": {"static permittivity": "a mean over directions, with 6.78 along a, 12.2 along b and 8.03 along c of the calculated Pnma cell", "electronic permittivity": "a mean over directions, with 2.36 along a, 2.83 along b and 2.84 along c of the calculated Pnma cell", "refractive index": "a mean over directions, with 1.54 along a, 1.68 along b and 1.69 along c of the calculated Pnma cell"}, "vCPU_hours": 5.4, "longest_run": "Our DFT code, HSE06+D3 DFPT Γ-point phonons with their ground state (20 atoms, 24 k-points): 12 min on 16 vCPUs (Intel Xeon)"}, {"method": "HSEsol", "program": "our DFT code", "structure_from": "HSEsol", "calculation": "the dielectric response", "qualified_as": {"refractive index": "of the electrons alone, at long wavelengths", "birefringence": "of the electrons alone, at long wavelengths; in size"}, "values": {"static permittivity": 9.21, "electronic permittivity": 2.71, "refractive index": 1.65, "birefringence": 0.148}, "details": {"static permittivity": "a mean over directions, with 6.91 along a, 12.5 along b and 8.23 along c of the calculated Pnma cell", "electronic permittivity": "a mean over directions, with 2.39 along a, 2.86 along b and 2.87 along c of the calculated Pnma cell", "refractive index": "a mean over directions, with 1.55 along a, 1.69 along b and 1.69 along c of the calculated Pnma cell"}, "vCPU_hours": 4.4, "longest_run": "Our DFT code, HSEsol DFPT Γ-point phonons with their ground state (20 atoms, 24 k-points): 8.9 min on 16 vCPUs (AMD EPYC)"}, {"method": "PBE0", "program": "our DFT code", "structure_from": "PBE0", "calculation": "the dielectric response", "qualified_as": {"refractive index": "of the electrons alone, at long wavelengths", "birefringence": "of the electrons alone, at long wavelengths; in size"}, "values": {"static permittivity": 10.2, "electronic permittivity": 2.64, "refractive index": 1.62, "birefringence": 0.146}, "details": {"static permittivity": "a mean over directions, with 7.33 along a, 14.7 along b and 8.64 along c of the calculated Pnma cell", "electronic permittivity": "a mean over directions, with 2.33 along a, 2.79 along b and 2.79 along c of the calculated Pnma cell", "refractive index": "a mean over directions, with 1.53 along a, 1.67 along b and 1.67 along c of the calculated Pnma cell"}, "vCPU_hours": 4.3, "longest_run": "Our DFT code, PBE0 DFPT Γ-point phonons with their ground state (20 atoms, 24 k-points): 11 min on 16 vCPUs (AMD EPYC)"}, {"method": "r²SCAN with independent particles and HSE06's gap", "program": "our DFT code", "structure_from": "r²SCAN", "calculation": "an absorption spectrum", "qualified_as": {"electronic permittivity": "a mean over directions"}, "values": {"electronic permittivity": 2.77}, "vCPU_hours": 0.42, "longest_run": "Our DFT code, r²SCAN single point with independent-particle optics (20 atoms, 72 k-points, 73 empty bands): 4.6 min on 4 vCPUs (AMD EPYC)", "time_is_shared_with": ["r²SCAN with independent particles and HSE06's gap, at 589 nm", "r²SCAN with independent particles and HSE06's gap, at long wavelengths"]}, {"method": "r²SCAN with independent particles and HSE06's gap, at 589 nm", "program": "our DFT code", "structure_from": "r²SCAN", "calculation": "an absorption spectrum", "qualified_as": {"refractive index": "a mean over directions", "birefringence": "in size"}, "values": {"refractive index": 1.68, "birefringence": 0.183}, "vCPU_hours": 0.42, "longest_run": "Our DFT code, r²SCAN single point with independent-particle optics (20 atoms, 72 k-points, 73 empty bands): 4.6 min on 4 vCPUs (AMD EPYC)", "time_is_shared_with": ["r²SCAN with independent particles and HSE06's gap", "r²SCAN with independent particles and HSE06's gap, at long wavelengths"]}, {"method": "r²SCAN with independent particles and HSE06's gap, at long wavelengths", "program": "our DFT code", "structure_from": "r²SCAN", "calculation": "an absorption spectrum", "qualified_as": {"refractive index": "a mean over directions", "birefringence": "in size"}, "values": {"refractive index": 1.67, "birefringence": 0.175}, "vCPU_hours": 0.42, "longest_run": "Our DFT code, r²SCAN single point with independent-particle optics (20 atoms, 72 k-points, 73 empty bands): 4.6 min on 4 vCPUs (AMD EPYC)", "time_is_shared_with": ["r²SCAN with independent particles and HSE06's gap", "r²SCAN with independent particles and HSE06's gap, at 589 nm"]}, {"method": "r²SCAN0", "program": "our DFT code", "structure_from": "r²SCAN0", "calculation": "the dielectric response", "qualified_as": {"refractive index": "of the electrons alone, at long wavelengths", "birefringence": "of the electrons alone, at long wavelengths; in size"}, "values": {"static permittivity": 8.45, "electronic permittivity": 2.6, "refractive index": 1.61, "birefringence": 0.139}, "details": {"static permittivity": "a mean over directions, with 6.53 along a, 11.1 along b and 7.71 along c of the calculated Pnma cell", "electronic permittivity": "a mean over directions, with 2.31 along a, 2.74 along b and 2.75 along c of the calculated Pnma cell", "refractive index": "a mean over directions, with 1.52 along a, 1.65 along b and 1.66 along c of the calculated Pnma cell"}, "vCPU_hours": 4.9, "longest_run": "Our DFT code, r²SCAN0 DFPT Γ-point phonons with their ground state (20 atoms, 24 k-points): 10 min on 16 vCPUs (AMD EPYC)"}, {"method": "r²SCANh", "program": "our DFT code", "structure_from": "r²SCANh", "calculation": "the dielectric response", "qualified_as": {"refractive index": "of the electrons alone, at long wavelengths", "birefringence": "of the electrons alone, at long wavelengths; in size"}, "values": {"static permittivity": 8.81, "electronic permittivity": 2.69, "refractive index": 1.64, "birefringence": 0.15}, "details": {"static permittivity": "a mean over directions, with 6.74 along a, 11.7 along b and 8.03 along c of the calculated Pnma cell", "electronic permittivity": "a mean over directions, with 2.37 along a, 2.84 along b and 2.85 along c of the calculated Pnma cell", "refractive index": "a mean over directions, with 1.54 along a, 1.69 along b and 1.69 along c of the calculated Pnma cell"}, "vCPU_hours": 5.1, "longest_run": "Our DFT code, r²SCANh DFPT Γ-point phonons with their ground state (20 atoms, 24 k-points): 14 min on 16 vCPUs (AMD EPYC)"}], "GW and the Bethe–Salpeter equation": [{"method": "r²SCAN with independent particles and G₀W₀'s gap", "program": "our DFT code", "structure_from": "r²SCAN", "calculation": "an absorption spectrum", "qualified_as": {"electronic permittivity": "a mean over directions"}, "values": {"electronic permittivity": 2.58}, "vCPU_hours": 2.5, "longest_run": "Our DFT code, G₀W₀@r²SCAN quasiparticle energies with their ground state (20 atoms, 16 k-points, 573 bands, 100 eV screening cutoff): 5.5 min on 4 vCPUs (Intel Xeon)", "time_is_shared_with": ["r²SCAN with independent particles and G₀W₀'s gap, at 589 nm", "r²SCAN with independent particles and G₀W₀'s gap, at long wavelengths"]}, {"method": "r²SCAN with independent particles and G₀W₀'s gap, at 589 nm", "program": "our DFT code", "structure_from": "r²SCAN", "calculation": "an absorption spectrum", "qualified_as": {"refractive index": "a mean over directions", "birefringence": "in size"}, "notes": ["A shift to G₀W₀'s gap, with no excitons to draw the absorption back down, tends to make the index and its dispersion too low, most where the gap is wide."], "values": {"refractive index": 1.61, "birefringence": 0.156}, "vCPU_hours": 2.5, "longest_run": "Our DFT code, G₀W₀@r²SCAN quasiparticle energies with their ground state (20 atoms, 16 k-points, 573 bands, 100 eV screening cutoff): 5.5 min on 4 vCPUs (Intel Xeon)", "time_is_shared_with": ["r²SCAN with independent particles and G₀W₀'s gap", "r²SCAN with independent particles and G₀W₀'s gap, at long wavelengths"]}, {"method": "r²SCAN with independent particles and G₀W₀'s gap, at long wavelengths", "program": "our DFT code", "structure_from": "r²SCAN", "calculation": "an absorption spectrum", "qualified_as": {"refractive index": "a mean over directions", "birefringence": "in size"}, "notes": ["A shift to G₀W₀'s gap, with no excitons to draw the absorption back down, tends to make the index and its dispersion too low, most where the gap is wide."], "values": {"refractive index": 1.6, "birefringence": 0.151}, "vCPU_hours": 2.5, "longest_run": "Our DFT code, G₀W₀@r²SCAN quasiparticle energies with their ground state (20 atoms, 16 k-points, 573 bands, 100 eV screening cutoff): 5.5 min on 4 vCPUs (Intel Xeon)", "time_is_shared_with": ["r²SCAN with independent particles and G₀W₀'s gap", "r²SCAN with independent particles and G₀W₀'s gap, at 589 nm"]}]}}